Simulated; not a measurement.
{"formula": "Ca7Pd2Ag2", "space_group": "Imm2", "property": "orbital make-up of the electronic states", "method": {"name": "r²SCAN, with Löwdin's projections of the states", "program": "our DFT code", "known_error": "In our tests on 61 crystals, our DFT code and VASP agreed within 0.05 eV on a centre and 1 point on a share nine times in ten, but another choice of orbitals often changes a share by 10 to 60% of itself, and typically moves a centre by 0.1 eV, or by 0.3 for an early metal's d and 0.7 for a metal's p."}, "notes": ["Our DFT code projects the states on free atoms' orbitals, made orthogonal by Löwdin's method, and our own script averages over energy, so counts and shares are approximate.", "A shell's centre is the mean energy of the middle 80% of its filled states, over all its element's atoms, and its marks are the means around their 10% and 90% points. Its count includes its share of the bonds, so a formally empty shell has one too.", "Energies are from the Fermi level, and states are counted down to −12 eV. A shell may have gaps between its marks, so its centre is a mean and needn't be a level. Weight in a distant band can pull a mark far out, and the centre too.", "Densities of states are of both spins, and are converged to about 5%, except beside narrow peaks and in dips. Those at the Fermi level are averaged over about 0.1 eV, so beside a steep edge they take in its tail.", "The empty d shell of Ca is projected on for the shares, and not for the counts.", "The d shell of Ca is wide enough to take in part of the neighbours' states, so its weight at the Fermi level can be too high."], "caution": "Some of these results are doubtful; see the notes after them.", "structure": {"cell": {"a": 4.148, "b": 15.682, "c": 9.686}, "sites": [["Ca", "2a", 0, 0, 0], ["Ca", "4d", 0, 0.1192, 0.4107], ["Ca", "4d", 0, 0.3138, 0.6174], ["Ca", "4d", 0, 0.3597, 0.2472], ["Pd", "4d", 0, 0.2381, 0.9162], ["Ag", "2a", 0, 0, 0.6709], ["Ag", "2b", 0, 0.5, 0.7411]], "relaxed_in": "r²SCAN", "starting_structure": "a calculated one from the Alexandria database"}, "values": {"filled_shells": {"Pd 4d": {"electrons_per_atom": 9.7, "centre_eV": -2.93, "lower_mark_eV": -3.2, "upper_mark_eV": -2.7}, "Ag 4d": {"electrons_per_atom": 9.9, "centre_eV": -5.15, "lower_mark_eV": -5.3, "upper_mark_eV": -5.0}}, "states_at_the_fermi_level_per_eV_per_atom": 0.48, "mean_states_per_eV_per_atom_in_ranges_from_the_fermi_level": {"−1.5 to 0 eV": 0.44, "−0.3 to 0 eV": 0.43, "0 to 0.3 eV": 0.63, "0 to 1.5 eV": 0.88}, "shares_at_the_fermi_level_percent": {"Ca 3d": 51, "Pd 4d": 3, "Ag 4d": 1, "the rest": 46}, "states_at_the_fermi_level_per_eV_per_atom_of_its_element": {"Ca 3d": 0.38, "Pd 4d": 0.068, "Ag 4d": 0.021}}, "ground_state": {"method": "r²SCAN", "program": "our DFT code", "energy_above_hull_meV_per_atom": 35, "magnetic_order": "none"}, "notes_on_the_results": {"notes": ["Within 1.5 eV of the Fermi level the density of states, per eV and atom and averaged over about 0.1 eV, is highest (1.17) at +1.15 eV. Within 1.5 eV of the Fermi level it is lowest (0.27) at the lower end of that range.", "The rest of the states lies in shells that aren't named, such as most elements' outer s, or in no orbital, as between the atoms. At the Fermi level it is so large that the named shells are a poor description. Most metals' empty p shells aren't projected on, so their neighbours' counts and shares take in part of that weight."]}, "run_times": {"this_property": ["Our DFT code, r²SCAN single point with density of states, 2 runs (11 atoms, 9×9×9 k-mesh, 17×17×17 k-mesh for the density of states): 3.7 to 4.1 min each on 16 vCPUs (AMD EPYC).", "Of these, the runs added for the analysis of the shells (methods run: r²SCAN) used 65 vCPU-minutes.", "Of these, the runs added for the analysis of the Fermi level (methods run: r²SCAN) used 59 vCPU-minutes.", "A calculation may also rest on runs that weren't added for it."]}}